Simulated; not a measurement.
{"material": "amorphous Co₃₁Ni₂₆Fe₂₃B₂₀", "nominal_atomic_percent": {"B": 20.0, "Co": 31.0, "Fe": 23.0, "Ni": 26.0}, "how_its_cells_were_made": "The learned potential PET-OMat-S 1.0 cooled 4 melts of about 100 atoms (starting temperature 2700 to 3000 K) at 74 to 82 K/ps, with its pressure corrected to DFT's, to 45% of their starting temperature, and then to 300 K in a few ps. VASP, in r²SCAN at one k-point, with collinear spin from a ferromagnetic start, then relaxed each glass's atoms and volume at 0 K. So fast a quench leaves more disorder than a real glass has, and the composition may really crystallise or unmix.", "cell": "Number 3 of 4. One cell's values scatter about the glass's.", "atoms_in_the_cell": {"B": 20, "Co": 30, "Fe": 23, "Ni": 26}, "structure": {"method": "A learned potential's quench, relaxed in r²SCAN by VASP.", "cubic_cell_side_angstrom": 9.973, "positions_angstrom": {"B": [[4.22, 7.2, 5.1], [3.03, 3.47, 0.74], [1.14, 8.4, 5.46], [2.49, 4.81, 5.85], [8.92, 5.62, 7.14], [5.73, 9.66, 1.87], [9.71, 9.21, 1.58], [0.0, 1.45, 6.3], [6.55, 2.28, 0.04], [4.75, 1.18, 2.29], [5.02, 4.74, 8.21], [9.43, 6.67, 8.56], [8.17, 5.4, 1.25], [7.78, 6.25, 5.8], [9.65, 3.42, 2.89], [4.16, 7.57, 6.87], [6.62, 3.24, 5.01], [3.75, 0.76, 8.83], [5.39, 6.34, 0.7], [2.14, 2.21, 4.11]], "Co": [[6.94, 9.56, 6.23], [2.3, 6.84, 5.99], [3.33, 5.7, 4.09], [0.07, 4.93, 1.64], [5.83, 9.81, 3.76], [5.46, 2.69, 3.57], [8.05, 4.26, 5.82], [5.59, 8.27, 0.54], [1.07, 6.62, 3.56], [7.57, 3.03, 8.47], [9.69, 7.02, 5.49], [0.99, 6.71, 0.03], [0.72, 8.0, 7.64], [1.42, 4.12, 3.7], [8.09, 0.82, 0.13], [3.73, 0.97, 4.1], [1.56, 8.23, 1.8], [4.68, 2.75, 8.89], [0.15, 2.05, 4.39], [1.15, 2.73, 1.57], [5.65, 1.43, 5.52], [7.66, 9.05, 1.97], [5.36, 0.62, 0.14], [6.09, 7.43, 6.14], [8.0, 0.34, 4.16], [6.25, 1.19, 7.92], [3.71, 9.32, 1.96], [6.81, 6.61, 2.16], [2.69, 8.44, 4.02], [0.94, 5.53, 7.63]], "Fe": [[5.31, 6.81, 8.62], [0.01, 8.98, 3.63], [7.7, 7.84, 4.25], [2.27, 2.31, 8.9], [7.64, 6.91, 9.83], [6.48, 4.62, 9.96], [1.69, 0.45, 5.31], [1.77, 2.78, 6.17], [8.33, 3.24, 1.13], [0.34, 4.8, 5.53], [3.12, 1.35, 0.85], [2.86, 6.8, 8.41], [6.06, 5.47, 4.57], [4.67, 5.16, 2.28], [5.69, 3.38, 6.81], [9.46, 8.59, 9.6], [5.0, 7.62, 3.16], [2.63, 9.06, 6.98], [8.63, 5.38, 3.64], [8.72, 0.61, 7.94], [9.29, 1.19, 2.25], [9.84, 2.44, 9.54], [6.97, 9.02, 8.84]], "Ni": [[4.51, 9.19, 5.58], [7.98, 2.74, 3.71], [3.98, 5.0, 9.87], [9.43, 9.49, 5.95], [4.43, 5.59, 6.42], [6.92, 5.42, 7.59], [1.5, 4.39, 9.64], [2.61, 9.11, 9.48], [9.23, 7.2, 1.92], [9.74, 3.18, 7.32], [6.77, 4.29, 2.48], [3.28, 3.05, 2.73], [3.47, 7.17, 0.79], [4.76, 9.17, 8.06], [5.07, 2.98, 1.2], [0.82, 0.47, 0.42], [3.07, 4.2, 7.7], [7.97, 1.89, 6.09], [9.02, 4.88, 9.27], [3.82, 3.4, 5.17], [8.21, 7.67, 7.34], [6.79, 1.45, 2.03], [3.7, 1.35, 6.9], [1.68, 0.62, 2.79], [2.38, 5.26, 1.78], [1.09, 0.66, 7.81]]}}, "density": {"method": "The volume that VASP's r²SCAN gave after the learned potential's quench.", "known_error": "Against 31 measured amorphous metals it was 3% high on average, and its root-mean-square error in a change was 9%.", "g_per_cm3": 8.03}}